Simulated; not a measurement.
{"formula": "Sr3Ca5", "space_group": "Cmmm", "property": "Bader charges", "method": {"name": "r²SCAN, with Bader's analysis of the density", "program": "our DFT code", "known_error": "In our tests on over 100 crystals, our DFT code's and VASP's mean charges of an element differed by 0.01 e in the median, and by about 0.3 e at most, in perchlorates, where our DFT code's match a calculation with all the electrons."}, "notes": ["Sites are numbered by element in the order of the structure's list, and are given only where an element's atoms differ by 0.05 e or more.", "A Bader charge is not an oxidation state: in a salt it's usually smaller, and in an alloy it also counts how the atoms share the space.", "Our own script averages the atoms' charges, and gives any maximum of the density on a bond between two like atoms of a non-metal or metalloid to those atoms.", "Electrons between the atoms, as in an electride, count as an atom's unless the density has a maximum there."], "caution": "The crystal's structure or ground state is in some doubt; see the notes after the results.", "structure": {"cell": {"a": 11.506, "b": 11.603, "c": 5.742}, "sites": [["Sr", "2a", 0, 0, 0], ["Sr", "4j", 0, 0.2542, 0.5], ["Ca", "2b", 0.5, 0, 0], ["Ca", "4e", 0.25, 0.25, 0], ["Ca", "4h", 0.2545, 0, 0.5]], "relaxed_in": "r²SCAN", "starting_structure": "a calculated one from the Alexandria database"}, "values": {"mean_charges_e": {"Sr": 0.79, "Ca": -0.48}, "charges_of_unlike_sites_e": {"Sr1": 0.7, "Sr2": 0.84, "Ca1": 0.06, "Ca2": -0.62, "Ca3": -0.6}, "mean_basin_volumes_Å3": {"Sr": 34.8, "Ca": 55.8}}, "ground_state": {"method": "r²SCAN", "program": "our DFT code", "energy_above_hull_meV_per_atom": 25, "magnetic_order": "ferromagnetic", "kind_of_order_is_decided_in_this_method": false}, "notes_on_the_results": {"notes": ["The remaining notes are on the crystal's structure and ground state.", "The magnetic order is undecided, since the lowest states are too close to rank with confidence. DFT often gives a metal weak moments that the real one lacks, so this one's may not be real."]}, "run_times": {"this_property": ["Our DFT code, r²SCAN single point with Bader charges (8 atoms, 216 k-points, spin-polarised): 38 s on 16 vCPUs (AMD EPYC)."]}}